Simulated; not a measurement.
{"reaction": "WF5 + NH3 → WF4(NH2) + HF", "what": "Exchange of F in tungsten pentafluoride with NH3, in the gas", "ligands": {"NH2": "amido"}, "about": "Each species is calculated as one uncharged molecule in vacuum, in its lowest form found, whatever its form in a real solid, liquid or vapour. Molecules are chosen to fill series, and some have never been made.", "series": ["Exchange of F in MF5 with NH3, in the gas", "Exchange of X in WX5 with NH3, in the gas", "Exchange of F in WF5 with a co-reactant, in the gas"], "method": {"program": "The DFT code, in Gaussian basis sets, with all electrons and scalar relativity (X2C).", "structures": "Shapes, conformers and spins were searched with the learned potential OrbMol-v2. The lowest few of each spin were then relaxed in PBE0-D3(BJ), which also gave the harmonic vibrations. That used x2c-TZVPPall on C and H, and the energies' basis on other atoms.", "energies": "Single points on those structures, each with a search for lower electronic states, in x2c-TZVPPall (quadruple zeta from K on) with added diffuse functions, and with no counterpoise correction. Open shells are unrestricted, and so is a singlet where that lowers it. Each species has the spin that is lowest in ωB97M-V, which is the main method. ωB97M(2) is a double hybrid. Its second-order term can fail badly for a partly filled d shell, above all in the first row.", "CCSD(T)": "On restricted Hartree–Fock orbitals, in x2c-TZVPPall, plus MP2's change on going to x2c-QZVPPall with added diffuse functions. Hf to Hg instead have cc-pwCVTZ-PP and cc-pwCVQZ-PP, with core potentials. The valence is correlated, with any shells just under it, and the rest is frozen. It isn't extrapolated to a complete basis.", "thermal_terms": "An ideal gas at 1 bar, of rigid rotors with PBE0-D3(BJ)'s unscaled harmonic vibrations. The entropy of modes under about 100 cm⁻¹ is damped by Grimme's formula. Only one conformer counts, so entropies and free energies of floppy molecules are rough. All the methods share these terms, and the spin–orbit shift.", "charges_and_bond_orders": "Intrinsic charges and spin populations come from the DFT code's own form of intrinsic atomic orbitals, and bond orders are Wiberg–Mayer indices in similar orbitals.", "spin_orbit_coupling": "Its shift is that of self-consistent two-component PBE0, in a triple-zeta basis with spin–orbit core potentials on heavy atoms. A light degenerate radical has its first-order lowering instead, and a free F, Cl or Br atom has its hydride's shift plus that lowering (an atom's from the DFT code's built-in PBE atom)."}, "check_against_measurements": "This reaction counts as unchecked, as the check had too few cases like it. On 30 measured exchange enthalpies (nearly all the mean, per ligand, of replacing all of a centre's halides, methyls or hydrides with HF or water), ωB97M-V is off by a mean of 5 kJ/mol (11%), and passes the marks that were set beforehand.", "check_of_the_search": "Of 139 random reactions that were searched again, with 2.5 times the effort and other random starts, 0 of 263 species and 2 of 32 saddles came out over 4 kJ/mol lower. The largest fall in a barrier was 41 kJ/mol (13%). The reaction enthalpies moved by a mean of 0.1 kJ/mol (0.04%). That leaves out 1 whose repeat hadn't ended.", "products_less_reactants": {"enthalpy_at_298_K_kJ_per_mol": {"ωB97M-V": -20.2, "PBE0-D3(BJ)": -25.8, "r²SCAN-D4": -16.2, "ωB97M(2)": -23.5, "CCSD(T)": -28.3}, "agreement": "The 5 values agree on its sign. They span 12 kJ/mol, or 60% of ωB97M-V's.", "its_parts_kJ_per_mol": {"ωB97M-V electronic energy": -22.5, "spin–orbit shift": 4.3, "PBE0-D3(BJ) zero-point energy": -0.9, "heating to 298 K": -1.1}, "PBE0-D3(BJ)_entropy_at_298_K_J_per_mol_K": -22, "ωB97M-V_Gibbs_energy_at_1_bar_kJ_per_mol": {"298 K": -14, "500 K": -11, "700 K": -9}, "D3(BJ)_dispersion's_part_of_PBE0's_value_kJ_per_mol": -3.3}, "barrier": {"path": "One step, in the reactant's spin, in which one molecule of the co-reactant binds to the centre, and passes a hydrogen to the leaving ligand's donor atom. No other mechanism was searched, and one may be faster. Any complex of the two reactants isn't calculated here. Where a Lewis acid meets a base such as NH3 or H2O, the barrier from their complex can be higher by 100 kJ/mol or more.", "search": "It's the lowest found in 16 tries with the learned potential OrbMol-v2, refined in ωB97M-V. It was followed downhill to both sides in ωB97M-V too. ", "check_against_measurements": "This kind of step is unchecked, as the check had no such case. A check on 9 measured activation energies (of β-hydride elimination from alkyls of B, Al and Ga, and of the decay of SiH4, Si2H6 and GeH4) missed its marks, as only 5 gave a saddle in PBE0. With ωB97M-V added for such saddles, 9 of the same cases give one, and ωB97M-V is off by a mean of 10 kJ/mol (6.3%), and most on Si2H6, whose saddle lies under its products. Its changes between like molecules are 83% off, and too few are clear for a verdict.", "notes": ["PBE0-D3(BJ) gave no saddle here that could be followed down to both sides, so for this barrier the structures and vibrations of the saddle and the reactants are ωB97M-V's.", "The saddle lies below the separate reactants, which first bind to each other."], "from_the_separate_reactants_to_the_saddle_without_tunnelling": {"enthalpy_at_298_K_kJ_per_mol": {"ωB97M-V": -12.8, "PBE0-D3(BJ)": -15.5, "r²SCAN-D4": -15.8, "ωB97M(2)": -13.4, "CCSD(T)": -12.8}, "agreement": "The 5 values agree on its sign. They span 3 kJ/mol, or 23% of ωB97M-V's.", "its_parts_kJ_per_mol": {"ωB97M-V electronic energy": -13.2, "spin–orbit shift": 2.9, "ωB97M-V zero-point energy": 4.0, "heating to 298 K": -6.5}, "ωB97M-V_entropy_at_298_K_J_per_mol_K": -166, "ωB97M-V_Gibbs_energy_at_1_bar_kJ_per_mol": {"298 K": 37, "500 K": 70, "700 K": 102}, "D3(BJ)_dispersion's_part_of_PBE0's_value_kJ_per_mol": -8.2}, "saddle_in_ωB97M-V_with_PBE0's_charges_and_orders": {"imaginary_wavenumber_cm⁻¹": 147, "breaking": [{"bond": "N–H", "length_Å": 1.57, "order": 0.25}, {"bond": "W–F", "length_Å": 2.291, "order": 0.22}], "forming": [{"bond": "F–H", "length_Å": 1.003, "order": 0.52}, {"bond": "W–N", "length_Å": 2.001, "order": 0.84}], "moving_hydrogen's_intrinsic_charge_e": 0.44, "centre's_intrinsic_charge_e": 2.14, "atoms_Å": "W 0.000 0.000 0.000; F -0.254 -0.990 -1.592; F -0.986 -1.260 0.881; F 1.813 -0.252 0.016; F 0.902 1.742 -1.183; F 0.000 1.034 1.584; N -1.389 1.263 -0.693; H -0.079 1.942 -1.231; H -1.989 0.956 -1.447; H -1.875 1.857 -0.035"}}, "rates": {"method": "Transition-state theory for this one path, with no tunnelling or recrossing, for a free precursor molecule in 100 Pa of the co-reactant. It's capped where the step or its reverse would outrun the collisions of hard spheres 5 Å across. Where the two bind by over about 90 kJ/mol, most of the precursor can be held as their complex, and reacts more slowly than this. It's the forward rate alone, in the high-pressure limit, so a small molecule at a reactor's pressure can be far slower, and a surface far faster. The rates aren't checked against measurements, and an error of 10 kJ/mol changes one 8-fold at 300 °C. The methods share their entropies, whose error can be tenfold too, and isn't in the spread.", "200 °C": {"log10_of_the_rate_per_s": {"ωB97M-V": 2.8, "PBE0-D3(BJ)": 3.1, "r²SCAN-D4": 3.1, "ωB97M(2)": 2.9, "CCSD(T)": 2.8}, "spread_across_methods_in_powers_of_ten": 0.3, "in_ωB97M-V": {"set_by": "the saddle", "ΔH_kJ_per_mol": -13, "log10_of_the_prefactor_of_exp(−ΔH/RT)_per_s": 1.4}}, "300 °C": {"log10_of_the_rate_per_s": {"ωB97M-V": 2.7, "PBE0-D3(BJ)": 2.9, "r²SCAN-D4": 2.9, "ωB97M(2)": 2.7, "CCSD(T)": 2.7}, "spread_across_methods_in_powers_of_ten": 0.3, "in_ωB97M-V": {"set_by": "the saddle", "ΔH_kJ_per_mol": -12, "log10_of_the_prefactor_of_exp(−ΔH/RT)_per_s": 1.6}}, "400 °C": {"log10_of_the_rate_per_s": {"ωB97M-V": 2.6, "PBE0-D3(BJ)": 2.8, "r²SCAN-D4": 2.8, "ωB97M(2)": 2.6, "CCSD(T)": 2.6}, "spread_across_methods_in_powers_of_ten": 0.2, "in_ωB97M-V": {"set_by": "the saddle", "ΔH_kJ_per_mol": -11, "log10_of_the_prefactor_of_exp(−ΔH/RT)_per_s": 1.7}}}, "species": [{"species": "WF5", "name": "tungsten pentafluoride", "formula": "F5W", "spin": "doublet", "⟨S²⟩_in_ωB97M-V": 0.752, "starts_relaxed": {"by the learned potential": 16, "by DFT, until clearly higher": 5}, "in_PBE0-D3(BJ)": {"bonds_to_the_centre": [{"ligand": "F", "count": 2, "distances_Å": {"W–F": 1.826}, "bond_order": 0.88, "relaxed_force_constant_N_per_m": 272, "ligand's_intrinsic_charge_e": -0.42}, {"ligand": "F", "count": 2, "distances_Å": {"W–F": 1.882}, "bond_order": 0.73, "relaxed_force_constant_N_per_m": 450, "ligand's_intrinsic_charge_e": -0.5}, {"ligand": "F", "count": 1, "distances_Å": {"W–F": 1.805}, "bond_order": 0.89, "relaxed_force_constant_N_per_m": 545, "ligand's_intrinsic_charge_e": -0.4}], "angles_degrees": {"F–W–F": [90, 109, 125, 126, 179]}, "centre's_charge_e": {"intrinsic": 2.25, "Bader": 3.08}, "centre's_intrinsic_spin_population": 0.84, "dipole_moment_D": 0.73, "highest_filled_level_eV": -6.92, "orbital_gap_eV": 3.11, "zero_point_energy_kJ_per_mol": 27.9, "entropy_at_298_K_J_per_mol_K": 373, "strongest_harmonic_infrared_bands_[cm⁻¹,km/mol]": [[194, 22], [647, 177], [663, 285], [748, 157], [760, 21]], "atoms_Å": "W 0.000 0.000 0.000; F -0.777 -0.632 -1.526; F -0.736 -1.440 0.963; F 1.660 -0.736 0.181; F 0.746 1.425 -0.978; F -0.762 1.170 1.144"}}, {"species": "NH3", "name": "ammonia", "formula": "H3N", "smiles": "N", "spin": "singlet"}, {"species": "WF4(NH2)", "name": "amidotetrafluorotungsten", "formula": "H2F4NW", "spin": "doublet", "⟨S²⟩_in_ωB97M-V": 0.753, "starts_relaxed": {"by the learned potential": 24, "by DFT, until clearly higher": 5}, "in_PBE0-D3(BJ)": {"bonds_to_the_centre": [{"ligand": "F", "count": 2, "distances_Å": {"W–F": 1.893}, "bond_order": 0.71, "relaxed_force_constant_N_per_m": 419, "ligand's_intrinsic_charge_e": -0.52}, {"ligand": "F", "count": 2, "distances_Å": {"W–F": 1.833}, "bond_order": 0.8, "relaxed_force_constant_N_per_m": 485, "ligand's_intrinsic_charge_e": -0.45}, {"ligand": "NH2", "count": 1, "distances_Å": {"W–N": 1.876}, "bond_order": 1.26, "relaxed_force_constant_N_per_m": 509, "ligand's_intrinsic_charge_e": -0.14}], "angles_degrees": {"F–W–F": [90, 136, 179], "F–W–N": [90, 112]}, "centre's_charge_e": {"intrinsic": 2.07, "Bader": 2.94}, "centre's_intrinsic_spin_population": 0.87, "dipole_moment_D": 2.56, "highest_filled_level_eV": -6.53, "orbital_gap_eV": 3.63, "zero_point_energy_kJ_per_mol": 92.8, "entropy_at_298_K_J_per_mol_K": 370, "strongest_harmonic_infrared_bands_[cm⁻¹,km/mol]": [[577, 155], [636, 250], [697, 225], [717, 81], [785, 73]], "atoms_Å": "W 0.000 0.000 0.000; F -1.450 0.905 -0.814; F -1.169 -0.926 1.067; F 0.927 1.578 0.114; F 1.455 -0.918 0.790; N 0.331 -0.893 -1.616; H -0.225 -0.747 -2.448; H 1.080 -1.563 -1.729"}}, {"species": "HF", "name": "hydrogen fluoride", "formula": "HF", "smiles": "F", "spin": "singlet"}], "run_times": ["search over shapes, conformers and spins, with the learned potential OrbMol-v2, 4 runs (2 to 8 atoms): 10 to 32 s each on 4 vCPUs (AMD EPYC).", "PBE0-D3(BJ) relaxations and vibrations, in the DFT code, 4 runs (2 to 8 atoms): 4 to 1,752 s each on 4 vCPUs (AMD EPYC).", "single points in four functionals, with PBE0's charges and bond orders, in the DFT code, 6 runs (2 to 8 atoms): 7 to 136 s each on 4 vCPUs (AMD EPYC).", "PBE0 single points without and with spin–orbit coupling, in the DFT code, 7 runs (2 to 10 atoms): 3 to 55 s each on 4 vCPUs (AMD EPYC).", "CCSD(T) in a triple-zeta basis, and MP2 in a quadruple-zeta one, in the DFT code, 3 runs (6 to 8 atoms): 285 to 423 s each on 16 vCPUs (AMD EPYC).", "CCSD(T) in a triple-zeta basis, and MP2 in a quadruple-zeta one, in the DFT code, 3 runs (2 to 4 atoms): 3 to 4 s each on 4 vCPUs (AMD EPYC).", "search for the saddle point, with the learned potential OrbMol-v2 (10 atoms): 95 s on 4 vCPUs (AMD EPYC).", "PBE0-D3(BJ) saddle search and vibrations, in the DFT code (10 atoms): 533 s on 8 vCPUs (AMD EPYC).", "ωB97M-V saddle search, relaxations and vibrations, in the DFT code (10 atoms): 1,801 s on 8 vCPUs (AMD EPYC).", "single points in four functionals, with PBE0's charges and bond orders, in the DFT code (10 atoms): 133 s on 8 vCPUs (AMD EPYC).", "CCSD(T) in a triple-zeta basis, and MP2 in a quadruple-zeta one, in the DFT code, in which at least one calculation stopped for want of memory (10 atoms): 118 s on 16 vCPUs (AMD EPYC).", "CCSD(T) in a triple-zeta basis, and MP2 in a quadruple-zeta one, in the DFT code (10 atoms): 625 s on 32 vCPUs (AMD EPYC)."]}